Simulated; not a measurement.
{"material": "amorphous Si₆₀Al₂₇B₁₃ oxide", "nominal_atomic_percent": {"Al": 9.64, "B": 4.64, "O": 64.29, "Si": 21.43}, "how_its_cells_were_made": "The learned potential PET-MAD-S 1.6 cooled 6 melts of about 98 atoms (starting temperature 4000 to 4500 K) at 110 to 120 K/ps, with its pressure corrected to DFT's, to 45% of their starting temperature, and then to 300 K in a few ps. VASP, in r²SCAN+rVV10 without spin, then relaxed each glass's atoms and volume at 0 K. Springs kept the hot anions from pairing. So fast a quench leaves more disorder than a real glass has, and the composition may really crystallise or unmix.", "cell": "Number 2 of 5. One cell's values scatter about the glass's.", "atoms_in_the_cell": {"Al": 10, "B": 4, "O": 63, "Si": 21}, "structure": {"method": "A learned potential's quench, last relaxed in r²SCAN+rVV10 by our DFT code.", "cubic_cell_side_angstrom": 11.259, "positions_angstrom": {"Al": [[6.92, 10.44, 7.71], [6.18, 1.96, 4.93], [6.92, 9.77, 1.61], [7.55, 3.17, 7.15], [10.68, 7.91, 7.92], [8.75, 1.34, 0.44], [5.13, 4.69, 0.74], [5.19, 8.75, 3.8], [1.31, 7.43, 9.78], [7.99, 7.39, 8.29]], "B": [[6.2, 7.98, 10.55], [6.85, 1.38, 1.58], [5.91, 6.29, 2.19], [0.24, 0.9, 5.2]], "O": [[7.44, 7.25, 10.21], [7.87, 8.98, 2.85], [5.12, 3.15, 4.26], [8.77, 1.75, 7.36], [6.02, 2.27, 6.68], [1.09, 8.51, 4.75], [4.76, 5.09, 9.0], [5.46, 10.09, 2.6], [0.91, 0.63, 4.06], [0.73, 10.75, 10.66], [0.48, 2.09, 10.64], [8.84, 5.84, 8.32], [10.06, 7.73, 3.82], [9.19, 8.59, 8.26], [6.61, 8.69, 7.95], [5.7, 3.54, 10.95], [0.68, 8.95, 8.82], [5.34, 5.03, 2.54], [2.71, 6.87, 8.99], [7.02, 3.75, 8.67], [5.47, 0.43, 4.61], [3.17, 5.02, 4.07], [1.73, 0.09, 8.25], [7.82, 4.35, 5.89], [10.2, 0.65, 1.01], [4.75, 2.37, 8.9], [7.69, 2.4, 1.37], [6.56, 5.96, 0.93], [5.36, 11.21, 7.74], [7.41, 0.15, 1.09], [1.67, 9.84, 2.56], [7.17, 6.78, 6.65], [1.55, 4.95, 1.94], [10.7, 4.03, 9.19], [5.07, 7.56, 9.95], [7.87, 6.43, 4.05], [1.63, 4.41, 10.57], [1.42, 6.92, 0.15], [10.43, 0.03, 8.57], [9.18, 5.44, 10.86], [11.07, 6.64, 9.19], [10.19, 0.52, 5.32], [2.37, 7.24, 2.84], [3.67, 5.5, 0.5], [5.61, 5.61, 5.03], [10.84, 7.21, 6.37], [1.63, 2.78, 8.41], [4.62, 7.14, 7.33], [3.41, 1.55, 6.86], [7.81, 11.08, 9.04], [3.58, 9.08, 4.21], [1.47, 0.97, 1.48], [5.91, 8.63, 5.35], [5.63, 7.43, 2.71], [8.77, 7.0, 1.58], [6.35, 8.9, 0.23], [3.35, 0.55, 3.07], [5.62, 1.41, 2.15], [0.84, 1.56, 6.24], [7.91, 1.81, 4.9], [9.01, 1.82, 10.07], [0.67, 5.92, 4.32], [7.92, 10.77, 6.31]], "Si": [[1.92, 5.76, 3.3], [4.91, 0.31, 3.13], [2.19, 8.68, 3.58], [8.71, 0.8, 5.86], [0.82, 3.33, 9.7], [1.82, 0.17, 2.82], [8.08, 6.4, 0.27], [4.73, 4.65, 4.09], [9.02, 0.82, 8.83], [7.22, 5.72, 5.37], [0.37, 0.8, 0.33], [1.9, 1.51, 7.44], [4.26, 6.62, 8.85], [2.06, 5.48, 0.47], [0.55, 10.6, 9.07], [11.25, 7.32, 4.85], [5.57, 3.69, 9.35], [5.89, 7.88, 6.71], [8.63, 7.59, 3.12], [9.93, 5.43, 9.38], [4.86, 1.45, 7.57]]}}, "density": {"method": "The volume that VASP's r²SCAN+rVV10 gave after the learned potential's quench.", "known_error": "It was 4% from the measured density (root mean square) in 45 oxide glasses and dense films.", "g_per_cm3": 2.22}, "thermal_conductivity": {"method": "Calculated by the harmonic theory of Allen and Feldman, in r²SCAN+rVV10 without spin, by our plane-wave PAW DFT code. That relaxed the cell's atoms again at its volume, to 0.003 eV/Å, and found its force constants by perturbation theory, at 500 eV and Γ. They were interpolated to 4×4×4 wavevectors, with the long-ranged forces of the Born charges. A mode's diffusivity sums its couplings to the others by the heat flux, and we gave that sum's delta function a Gaussian's standard deviation of 1.6 meV, which is four spacings of the lower half of the modes. The modes have Bose–Einstein statistics, and the structure is frozen at every temperature. Anharmonicity, the long free paths of sound waves, any electrons' heat and a film's interfaces are left out.", "known_error": "It usually reads low, and it failed its check on films. For about 55 bulk oxide glasses at room temperature, it gave a median 0.8 of the measured value, and 0.65 to 1.1 for eight in ten. About a quarter of those were measured as diffusivities, which we multiplied by our own heat capacities. For 19 oxide and nitride films the median was 0.8 too, but that range was 0.5 to 1.6, and it predicted the changes between one laboratory's films no better than assuming none. In–Zn and In–Ga–Zn oxides read 0.45 to 0.75, and no oxide of Hf or Zr could be checked. Other temperatures are nearly unchecked, and the cold values can be much lower still, as Si₃N₄'s was at 100 K.", "cautions": ["Some of these results are doubtful; see the notes after them."], "at_300_k_w_per_m_k": 0.845, "along_x_y_and_z_at_300_k_w_per_m_k": [1.01, 0.66, 0.863], "by_temperature_w_per_m_k": {"100 K": 0.425, "150 K": 0.588, "200 K": 0.701, "250 K": 0.783, "300 K": 0.845, "400 K": 0.929, "500 K": 0.982, "600 K": 1.02}, "notes_on_the_results": {"cautions": ["In this cell, some interpolated modes away from Γ are imaginary, and are left out."]}}, "dielectric_response": {"method": "Perturbation theory in r²SCAN+rVV10 by our DFT code, on a shifted 2×2×2 mesh, with the ions' part from the harmonic modes at Γ. One soft mode can dominate that part in a cell.", "known_error": "These weren't themselves checked against measurements. In 356 oxide cells both constants were a median 2% above those of a method in VASP, whose static constant erred by about 25% against measured oxides. That one was 1.6 to 1.8 times too high for five of nine films with much La or Zr, and only 0.4 to 0.6 of the four highest measured constants, those of Nb₂O₅, SrTa₂O₆, LaLuO₃ and a bismuth borate.", "electronic_dielectric_constant": 2.19, "static_dielectric_constant": 4.24, "mean_born_charges_e": {"Al": 2.64, "B": 2.17, "O": -1.62, "Si": 3.18}}, "notes_on_the_results": {"remarks": ["One melt gave no relaxation. The relaxation stalled."]}, "run_times": ["r²SCAN+rVV10 relaxation, perturbation theory with a field and Allen–Feldman sums in our DFT code (98 atoms): 387 s on 16 vCPUs (AMD EPYC)."]}